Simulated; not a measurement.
{"formula": "C17H22N2O2", "space_group": "P1", "property": "Bader charges", "method": {"name": "r²SCAN+rVV10, with Bader's analysis of the density", "program": "our DFT code", "known_error": "In our tests on over 100 crystals, our DFT code's and VASP's mean charges of an element differed by 0.01 e in the median, and by about 0.3 e at most, in perchlorates, where our DFT code's match a calculation with all the electrons."}, "notes": ["Sites are numbered by element in the order of the structure's list, and are given only where an element's atoms differ by 0.05 e or more.", "A Bader charge is not an oxidation state: in a salt it's usually smaller, and in an alloy it also counts how the atoms share the space.", "Our own script averages the atoms' charges, and gives any maximum of the density on a bond between two like atoms of a non-metal or metalloid to those atoms.", "The remaining notes are on the crystal's structure and ground state.", "In a crystal of molecules, the gap in r²SCAN+rVV10 was typically 35 to 45% narrower than by G₀W₀ in our tests."], "values": {"mean_charges_e": {"C": 0.13, "H": 0.13, "O": -1.3, "N": -1.22}, "charges_of_unlike_sites_e": {"C1": -0.02, "C2": -0.06, "C3": -0.05, "C4": -0.01, "C5": 2.15, "C6": -0.01, "C7": -0.06, "C8": -0.06, "C9": 0.38, "C10": -0.06, "C11": -0.07, "C12": -0.02, "C13": -0.03, "C14": -0.02, "C15": 0.31, "C16": -0.05, "C17": -0.07, "H1": 0.02, "H2": 0.02, "H3": 0.04, "H4": 0.05, "H5": 0.05, "H6": 0.07, "H7": 0.03, "H8": 0.05, "H9": 0.04, "H10": 0.46, "H11": 0.06, "H12": 0.09, "H13": 0.01, "H14": 0.01, "H15": 0.52, "H16": 0.05, "H17": 0.05, "H18": 0.04, "H19": 0.51, "H20": 0.03, "H21": 0.52, "H22": 0.08}, "mean_basin_volumes_Å3": {"C": 9.9, "H": 5.7, "O": 16.0, "N": 13.2}}, "structure": {"cell": {"a": 4.748, "b": 5.764, "c": 13.151, "alpha": 84.87, "beta": 84.95, "gamma": 82.47}, "sites": [["C", "1a", 0, 0, 0], ["C", "1a", 0.0586, 0.6552, 0.4002], ["C", "1a", 0.1387, 0.2751, 0.3359], ["C", "1a", 0.1982, 0.4266, 0.4059], ["C", "1a", 0.2439, 0.0154, 0.5846], ["C", "1a", 0.2024, 0.1494, 0.94], ["C", "1a", 0.2728, 0.3503, 0.9791], ["C", "1a", 0.3243, 0.0944, 0.8434], ["C", "1a", 0.4139, 0.3566, 0.484], ["C", "1a", 0.4609, 0.4882, 0.9237], ["C", "1a", 0.5182, 0.2295, 0.7886], ["C", "1a", 0.5956, 0.6608, 0.1783], ["C", "1a", 0.5901, 0.4279, 0.8285], ["C", "1a", 0.8065, 0.5809, 0.2565], ["C", "1a", 0.8112, 0.5725, 0.7774], ["C", "1a", 0.866, 0.7311, 0.3269], ["C", "1a", 0.9459, 0.3514, 0.2626], ["H", "1a", 0.084, 0.924, 0.0722], ["H", "1a", -0.0382, 0.8556, 0.9569], ["H", "1a", 0.1028, 0.7761, 0.4537], ["H", "1a", 0.2432, 0.0959, 0.3394], ["H", "1a", 0.1789, 0.4, 0.0536], ["H", "1a", 0.2675, 0.9439, 0.8092], ["H", "1a", 0.3605, 0.4687, 0.5475], ["H", "1a", 0.3922, 0.5937, 0.2008], ["H", "1a", 0.5089, 0.6458, 0.9544], ["H", "1a", 0.6525, 0.0451, 0.5328], ["H", "1a", 0.6231, 0.3946, 0.4501], ["H", "1a", 0.6156, 0.1758, 0.7152], ["H", "1a", 0.5546, 0.8521, 0.1691], ["H", "1a", 0.6731, 0.5968, 0.104], ["H", "1a", 0.6514, 0.6634, 0.6358], ["H", "1a", 0.7582, 0.9093, 0.3254], ["H", "1a", 0.7618, 0.7541, 0.797], ["H", "1a", 0.7948, 0.1028, 1.0189], ["H", "1a", 0.8949, 0.4132, 0.6371], ["H", "1a", 0.9018, 0.2301, 0.209], ["H", "1a", 1.0099, 0.6775, 0.6409], ["H", "1a", 1.0202, 0.506, 0.804], ["O", "1a", 0.3129, 0.8109, 0.6286], ["O", "1a", 0.9968, 0.1264, 0.5948], ["N", "1a", 0.4487, 0.1101, 0.52], ["N", "1a", 0.8408, 0.5789, 0.664]], "relaxed_in": "r²SCAN+rVV10", "starting_structure": "a measured one from the Crystallography Open Database"}, "ground_state": {"method": "r²SCAN+rVV10", "program": "our DFT code", "energy_above_hull_meV_per_atom": 105, "magnetic_order": "none"}, "notes_on_the_results": {"notes": ["The remaining notes are on the crystal's structure and ground state.", "Its volume ends 6% smaller than in the measured structure from which it began. The calculation leaves out thermal and zero-point expansion."]}, "run_times": {"this_property": ["Our DFT code, r²SCAN+rVV10 single point with Bader charges (43 atoms, 120 k-points): 30 s on 16 vCPUs (AMD EPYC)."]}}